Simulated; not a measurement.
{"material": "amorphous Sc₀.₇Mg₀.₃O₁.₃₅ on SiGe₃", "family": "amorphous insulators on silicon, germanium and other cubic channels", "design": {"channel": "SiGe3", "host": "Sc", "guest": "Mg", "share": 0.3, "nitrogen": 0}, "what": "band alignment of amorphous Sc₀.₇Mg₀.₃O₁.₃₅ and SiGe₃(001), as the mean of 10 stacks", "method": "A stack is periodic, with two abrupt interfaces on SiGe₃(001), and has no native oxide, interlayer or hydrogen. No fixed charge is added. The insulator has just enough extra anions to take the electrons of the faces' cut bonds. The channel is an unstrained, ordered cell of eight atoms, and not a random alloy. The insulator was melted and quenched between the faces by the learned potential PET-MAD, with every mass set to 25 u, under restraints that keep the channel whole, its back bonds free of anions, the anions apart and the film unpolarised. Then r²SCAN relaxed it for up to about eight steps at one k-point, with the channel's inner planes held, and lined up the two sides by the potentials at their atoms. The insulator's edges are medians over 6 cells of the glass alone, which PET-MAD quenched and r²SCAN relaxed. They are from PBE0 with 1/ε∞ of exact exchange, in one snapshot of PET-MAD's zero-point and 300 K vibrations. The channel's edges are HSE06's at r²SCAN's lattice, with the valence edge raised as spin–orbit coupling raises r²SCAN's. The code is our DFT code, but for the channel's lattice and spin–orbit shift and the glass's ε∞, which are VASP's. VASP is version 6.6.1, in our patched build r9 for the channel, and our patched build r10 for the permittivity. Stacks and cells of the glass are tested by their structures, with limits of our own, and those that fail are left out of the means. A stack fails if no chain of bonds leads through its insulator, if it holds a molecule of N₂, or if it partly crystallised. A cell of the glass fails for either of the last two reasons, and also counts as partly crystallised if neighbouring cations' bond-order vectors q₆ overlap by over 0.5 on average. One with a bond between two anions is also run in r²SCAN on 2×2×2 k-points, and fails unless it has a gap of at least 0.5 eV there. Any that fail several tests are counted under only one. The method's own check against measurements was made without these tests. PET-MAD gives forces in two ways, as the gradient of its energy and by a quicker direct prediction, which needn't agree with it. The glass alone was quenched with the gradient. The stacks, and the glasses in the method's own check against measurements, were quenched with the direct forces. On average, the middles of the stacks' films are 93% as dense as the glass. In 3 of the 10 stacks that count, the potential bends inside the channel as if that had lost electrons to the film. The optical permittivity is from r²SCAN in VASP.", "check_against_measurements": {"summary": "This method failed its check, against internal photoemission from one group on 12 channels and photoemission from seven groups on silicon. Between channels, a change in the insulator's conduction edge over the channel's valence edge was 0.68 eV off (root mean square), where 0.5 was allowed and predicting no change gives 0.70. A change of insulator was 0.69 eV off for electrons, against 0.64, and 0.87 for holes, against 0.92. Without silica, both were about twice as far off as predicting no change. Against internal photoemission, the conduction edges of insulators other than silica lay 0.5 eV too low on silicon, on average, and 0.5 eV too high on germanium. Barriers for holes were 0.7 eV too high on average, and Al₂O₃'s and HfO₂'s on silicon 0.9 to 2.3 eV too high. Nine of the alloy channels weren't compared, SiGe among them. The channel's gap, which the barrier for electrons subtracts, is unchecked, as are the density, the permittivity and the bonds.", "properties": {}}, "caveats": ["The potential feels no long-range field, and it sets where the ions near the interface end up, and so the interface's dipole. Melting eight pairs again in r²SCAN moved their mean barriers by up to 0.7 eV, and the standard errors leave that out.", "A stack has a gap if r²SCAN gives it over 0.3 eV at its one k-point. The others are averaged in, and the mean is unsound if they are the majority.", "By our own rule, a cell is partly crystallised if its cations' strongest Bragg peak is over half a perfect crystal's. Glassy ones have 0.15 to 0.4 of it, and some lie between.", "The hybrid's gaps of these glasses can miss those of real films by about 2 eV either way. Silica's is 9.9 eV against a measured 8.9 (Afanas'ev and Stesmans, 2000)."], "percent_of_stacks_with_a_gap": 90.0, "channel_gap_ev": 0.817, "values": {"electron_barrier_ev": null, "hole_barrier_ev": null, "insulator_gap_ev": 6.01, "density_g_cm3": 3.499, "optical_permittivity": 3.841}, "standard_errors_of_sampling": {"electron_barrier_ev": null, "hole_barrier_ev": null, "insulator_gap_ev": 0.06, "density_g_cm3": 0.015, "optical_permittivity": 0.017}, "standard_deviation_between_stacks_ev": null, "with_the_glass_edges_from": {"r2scan": {"electron_barrier_ev": null, "hole_barrier_ev": null}, "hse06": {"electron_barrier_ev": null, "hole_barrier_ev": null}, "dielectric_dependent_pbe0_at_rest": {"electron_barrier_ev": null, "hole_barrier_ev": null}}, "tests_of_the_structures": {"stacks": {"calculated": 10, "passed": 10}, "cells_of_the_glass": {"calculated": 6, "passed": 6}}, "definitions": "The barrier for holes is the channel's valence edge less the insulator's, and that for electrons is the insulator's conduction edge less the channel's. By our own rule, the glass's valence edge passes over one filled level for every 20 anions, which in oxides usually puts it 0.2 to 0.7 eV under the highest, and with nitrogen can put it further. Its conduction edge passes over up to as many empty levels that are spread over fewer than ten atoms.", "notes_on_the_results": {"why_null": "Values of electron_barrier_ev, hole_barrier_ev and standard_deviation_between_stacks_ev that aren't known to be sound are left out."}, "run_times": ["r²SCAN and HSE06 on the channel's crystal in our DFT code (8 atoms): 227 s on 16 vCPUs (AMD EPYC).", "melt and quench of the insulator on the channel with PET-MAD, 10 runs (238 atoms): 655 to 1,676 s each on 16 vCPUs (AMD EPYC, Intel Xeon).", "r²SCAN relaxation of the stack in our DFT code, 10 runs (238 atoms): 207 to 907 s each on 16 vCPUs (AMD EPYC, Intel Xeon).", "melt, quench and vibrations of the glass with PET-MAD, on its energy's gradient, 6 runs (113 atoms): 3,272 to 5,153 s each on 4 vCPUs (AMD EPYC, Intel Xeon).", "r²SCAN relaxation of the glass in our DFT code, 6 runs (113 atoms): 91 to 219 s each on 16 vCPUs (AMD EPYC).", "levels of the glass in our DFT code, once with HSE06 and twice with dielectric-dependent PBE0, 6 runs (113 atoms): 243 to 772 s each on 16 vCPUs (AMD EPYC, Intel Xeon)."]}